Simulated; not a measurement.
{"formula": "MgRhPt6", "space_group": "P4/mmm", "property": "optical response and colour of a metal", "method": {"name": "r²SCAN", "program": "dft", "known_error": "In our tests on 21 metals, its reflectance near 633 nm missed the measured one by 4 percentage points in the median, but by 19 to 28 in copper, TiN and AuAl₂, and in an earlier test by 38 in VN."}, "notes": ["The spectrum is that of independent particles, without local fields or spin–orbit coupling. The free electrons' damping isn't calculated, but taken as 0.1 eV. The transitions between bands are smeared by 0.1 eV, and their lifetimes, which would smooth peaks and dips, are left out.", "A reflectance is a flat surface's at normal incidence, and the colour is that of its mirror reflection in daylight. They and ε are means over polarisations. The film is free-standing and has that mean ε, and the sunlight is AM1.5G. The sphere is far smaller than the wavelength, and a value for a range is a mean over photon energy.", "These are the figures of the magnetic order that is given, and can change much with that order. The plasma energy and colour can be far off if the moments are false.", "The lowest plasmon is taken as the first energy at which ε₁ rises through zero with an ε₂ under 2, or under 5 if that zero is sharp.", "The remaining notes are on the crystal's structure and ground state.", "The magnetic orders were compared without spin–orbit coupling, which is strong on Rh, and can change which is lowest.", "r²SCAN can give a metal moments that are too large, or that the real one lacks, and can choose the wrong order."], "values": {"unscreened_plasma_energy_of_free_electrons_eV": 5.6, "least_unscreened_plasma_energy_over_polarisations_eV": 5.52, "polarisation_of_plasmon_and_onset": "none, as they are those of the mean ε", "lowest_plasmon_eV": null, "interband_onset_eV": null, "reflectance_percent": {"450 nm": 66, "550 nm": 71, "633 nm": 73, "650 nm": 73}, "permittivity_at_633_nm": {"ε1": -19, "ε2": 27}, "interband_ε2": {"0.5 eV": 115, "0.75 eV": 75, "1 eV": 57, "1.25 eV": 46, "1.5 eV": 38, "2 eV": 25, "3 eV": 12, "5 eV": 5.0}, "plasmonic_quality_−ε1/ε2_at_633_nm": 0.73, "colour_CIELAB": {"L*": 88, "a*": -1, "b*": 4, "C*": 4}, "sunlight_absorbed_by_an_opaque_piece_percent": 26, "daylight_through_a_10_nm_film_percent": 17, "width_of_hyperbolic_range_eV": 0.0, "absorption_of_a_small_sphere_in_water_um2_per_um3": {"400 to 700 nm": 13, "700 to 1350 nm": 2.7}, "mean_interband_ε2_from_800_to_2500_nm": 62}, "structure": {"cell": {"a": 5.533, "c": 3.948}, "sites": [["Mg", "1a", 0, 0, 0], ["Rh", "1c", 0.5, 0.5, 0], ["Pt", "2f", 0, 0.5, 0], ["Pt", "4k", 0.2515, 0.2515, 0.5]], "relaxed_in": "r²SCAN", "starting_structure": "a calculated one from the Alexandria database"}, "ground_state": {"method": "r²SCAN", "program": "dft", "energy_above_hull_meV_per_atom": 32, "magnetic_order": "ferromagnetic"}, "notes_on_the_results": {"notes": ["The free electrons' plasma energy is 5.60 eV (5.6 across c and 5.5 along c). The mean ε₁ first rises through zero at 6.25 eV, but with an ε₂ of 4.3 that is too damped to count as a plasmon. With such a loss a zero counts only if its width is under a fifth of its energy, and this one's width is more than that energy. The mean ε has no plasmon up to 24 eV.", "The mean ε₂ of the transitions between bands is already over 1 at 0.3 eV, the lowest energy that is looked at, so no onset is given.", "The absorption of a small sphere of it in water has no strong, clear peak between 0.5 and 5 eV, but rises to 103 μm² per μm³ by 5 eV. The sphere's plasmon needs ε₁ near −3.5 and a small ε₂.", "From 6.73 eV to 7.20 eV, ε₁ is negative for one polarisation and positive for another, and that is the widest of several such stretches. But to count as hyperbolic it has to be larger in size than ε₂ in both, and no such range is 0.05 eV wide. Within that stretch it comes nearest at 7.00 eV, where ε is −0.15 + 4.6i across c and 0.12 + 4.4i along c."]}, "run_times": {"this_property": ["r²SCAN single point with independent-particle optics (8 atoms, 784 k-points, 392-point k-mesh for the optics, 144 bands, k·p interpolation between the k-points, spin-polarised): 2.6 min on 4 vCPUs (AMD EPYC)."]}}